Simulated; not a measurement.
{"formula": "Ga2O3", "space_group": "Pna2_1", "property": "effective masses", "method": {"name": "r²SCAN without spin–orbit coupling or phonons, as the bare bands' conductivity masses, averaged over each edge's carriers at 300 K", "program": "The DFT code and BoltzTraP2 26.3.1", "known_error": "We have no test on bands as narrow as its holes', whose masses depend strongly on the functional, and whose real carriers often hop as small polarons, while in our tests the electrons' masses of 12 semiconductors were 8% off HSE06's."}, "notes": ["A carrier's mass is the harmonic mean over directions.", "The distance to the next band is the least at one k-point, among the states within 0.1 eV of the edge.", "The remaining notes are on the crystal's structure and ground state.", "The gap in r²SCAN is typically 20 to 30% too narrow, by our tests."], "caution": "The crystal's structure or ground state is in some doubt; see the notes after the results.", "structure": {"cell": {"a": 5.043, "b": 8.671, "c": 9.285}, "sites": [["Ga", "4a", 0.1788, 0.0319, 0], ["Ga", "4a", 0.1785, 0.3483, 0.2023], ["Ga", "4a", 0.1875, 0.6617, 0.013], ["Ga", "4a", 0.1922, 0.3493, 0.7907], ["O", "4a", 0.021, 0.1675, 0.1422], ["O", "4a", 0.0221, 0.4881, 0.637], ["O", "4a", 0.0272, 0.8247, 0.1306], ["O", "4a", 0.1509, 0.0019, 0.4075], ["O", "4a", 0.1508, 0.6708, 0.375], ["O", "4a", 0.1536, 0.3409, 0.4018]], "relaxed_in": "r²SCAN", "starting_structure": "a calculated one from the Materials Cloud three-dimensional crystals database, as copied in the data set Massive Atomic Diversity"}, "values": {"electron_mass_mₑ": 0.26, "electron_masses_by_direction_mₑ": {"along a": 0.26, "along b": 0.26, "along c": 0.27}, "electron_density_of_states_mass_mₑ": 0.26, "effective_density_of_conduction_states_at_300_K_per_cm3": 3.3e+18, "conduction_bottom_at": "Γ", "distance_to_the_next_conduction_band_eV": 2.38, "hole_mass_mₑ": 9.6, "hole_masses_by_direction_mₑ": {"along c": 4.5, "along a": 18, "along b": 29}, "hole_density_of_states_mass_mₑ": 14, "effective_density_of_valence_states_at_300_K_per_cm3": 1.2e+21, "valence_top_at": "Γ", "distance_to_the_next_valence_band_eV": 0.0}, "measured": ["Measured on Ga2O3 (β, C2/m): electron mass 0.28 m_e (isotropic average, n-type, optical Hall effect).", "Measured on Ga2O3 (β, C2/m): electron mass 0.28 m_e (single crystal, approximate).", "Measured on Ga2O3 (β, C2/m): electron mass 0.28 m_e.", "Measured on Ga2O3 (β, C2/m): electron mass 0.284 m_e (single crystal, 300 K, isotropic, no detectable anisotropy, n-type, optical Hall effect)."], "ground_state": {"method": "r²SCAN", "program": "dft", "energy_above_hull_meV_per_atom": 16, "magnetic_order": "none"}, "notes_on_the_results": {"notes": ["The remaining notes are on the crystal's structure and ground state.", "The crystal lies 16 meV per atom above another structure of this formula, a measured one (COD 2004987) in space group C2/m."]}, "run_times": {"this_property": ["r²SCAN single point with band energies, 6 runs (40 atoms, 24 k-points): from 21 s (bands at 35 k-points) to 2.8 min (bands at 320 k-points) on 16 vCPUs (AMD EPYC), summing to 7.4 min.", "r²SCAN single point with band energies (40 atoms, 24 k-points, bands at 1 k-point): 24 s on 4 vCPUs (AMD EPYC).", "BoltzTraP2, band interpolation and Boltzmann transport (40 atoms, 9 bands, 333 irreducible k-points): 13 s on 4 vCPUs (AMD EPYC).", "Together these used 2.0 vCPU-hours."]}}